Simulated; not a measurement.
{"subject": "Segregation of Ru to the coincidence interface of Cu(111) with two sheets of 2H-MoS2", "series": ["Guests at the coincidence interface of Cu(111) with two sheets of 2H-MoS2, in which the guest changes", "Ru at the interfaces of Cu (fcc), in which the other material or the faces that meet changes"], "method": "Plane-wave PAW r²SCAN+rVV10, at a cutoff of 450 eV, with no spin–orbit coupling, zero-point energy or entropy. The periodic cell has 186 sites and one guest for every 1.04 nm² of the interface, 11.0 Å from its images. Its size is fixed, and its second interface, whose atoms are held, is 12.5 Å away across the Cu. The learned potential PET-MAD proposed forms at the interface from 29 starts. r²SCAN+rVV10 relaxed 8 of those forms, mostly the likeliest to be lowest. The perfect crystal, in a cell of 108 sites, was searched likewise. The starts had the guest both on sites and in holes, and an atom that it replaces goes to the perfect crystal. A guest beside a vacancy wasn't tried, and a large one may lie lower there. Nor was it tried on the sites of the MoS2 or inside that, where it may lie lower. Relaxations ran to 0.015 eV/Å, looser than the program's default, on 4 k-points with a Gaussian smearing of 0.25 eV. Each energy is a single point on 24 k-points, at a smearing of 0.15 eV, with a search for lower electronic states, extrapolated to no smearing. In those the program solves a few k-points and interpolates to the rest, which isn't its default, and the search's trials take a coarser mesh. The other cells' meshes are about as dense. The other methods are such single points on r²SCAN+rVV10's lowest structures, scaled to their own volume of Cu: rev-vdW-DF2 (360 eV, lengths × 1.0138) and RPBE+D4 (360 eV, lengths × 0.998). Neighbours are an element's atoms up to 1.25 times as far as its nearest. A segregation energy is a form's energy less that of the guest's lowest form in the perfect crystal, so a negative one means that the interface binds it. Whether the guest would dissolve or precipitate isn't tested.", "known_errors": "In our tests on 6 cases at interfaces, twice the area moved the lowest segregation energy by 0.04 eV on average (8% of the mean size, and at most 0.11 eV), and the change in the work of separation by 0.07 eV on average (8% of the mean size, and at most 0.18 eV). Harder searches on other potentials found a form over 0.05 eV lower, in the bulk or at the interface, in none of 20 random cases, and on the faces in 4 of 20. None of those tests had a compound wire or SiO2. ", "lab_check": "Too few measurements could be compared to pass or fail our segregation energies at interfaces. Against the only one, a loosely measured enthalpy at Al's interface with Al₂O₃, r²SCAN bound the guest too weakly, by 57% of the measured size.", "clean_interface": {"method": "r²SCAN+rVV10", "surface_cells_of_wire_and_partner": [19, 12], "angle_between_their_shortest_lattice_vectors_deg": 6.6, "wire_strain_percent": 0, "partner_principal_strains_percent": [-0.2, -0.2], "wire_thickness_A": 12.5, "partner_thickness_A": 11.7, "wire_atoms_in_a_full_layer": 19, "wire_atoms_added_at_the_interface": 0, "wires_outer_layers": [{"atoms": 19, "spacing_from_the_partners_first_layer_A": 2.32}], "pairs_across_the_interface": {"Cu-Mo": {"shortest_A": 3.98}, "Cu-S": {"shortest_A": 2.3, "within_2.84_A": {"pairs_per_nm2": 17.3, "mean_A": 2.55}}}, "work_of_separation_J_m2": 1.04, "work_of_parting_one_layer_within_the_wire_J_m2": 3.53, "found_by": "learned potentials' searches over translations and the number of the wire's atoms, with the lowest forms relaxed in r²SCAN+rVV10. The orientation and termination were chosen, and the interface was kept sharp."}, "in_the_perfect_crystal": [{"form": "in place of Cu", "r²SCAN+rVV10": {"site_without_the_guest": {"neighbours": "12 Cu at a mean 2.52 Å", "Voronoi_volume_A3": 11.3}, "guest_to_neighbours_A": {"Cu": [2.54, 2.54, 2.55, 2.55, 2.55, 2.55, 2.55, 2.55, 2.55, 2.55, 2.55, 2.55]}, "guest_Voronoi_volume_A3": 11.7, "largest_move_of_the_host_A": 0.03, "guest_Bader_charge_e": -0.25, "guest_Hirshfeld_moment_muB": 0.0}, "rev-vdW-DF2": {"guest_Hirshfeld_moment_muB": 0.0}, "RPBE+D4": {"guest_Hirshfeld_moment_muB": 0.0}}], "at_the_interface": [{"form": "in place of Cu, 0.3 Å from the plane (the roomiest site)", "such_places_per_nm2": 0.96, "r²SCAN+rVV10": {"site_without_the_guest": {"neighbours": "9 Cu at a mean 2.48 Å and 3 S at a mean 3.04 Å", "Voronoi_volume_A3": 12.6}, "guest_off_that_site_A": 1.02, "guest_to_neighbours_A": {"S": [2.3, 2.3, 2.3], "Cu": [2.66, 2.66, 2.66, 2.67, 2.67, 2.67, 3.25, 3.25, 3.25], "Mo": [2.88]}, "guest_Voronoi_volume_A3": 13.0, "largest_move_of_the_host_A": 0.12, "guest_Bader_charge_e": 0.09, "guest_Hirshfeld_moment_muB": 0.0, "segregation_energy_eV": -0.47}, "rev-vdW-DF2": {"guest_Hirshfeld_moment_muB": 0.0}, "RPBE+D4": {"guest_Hirshfeld_moment_muB": 0.0}}, {"form": "in place of Cu, 1.1 Å from the plane", "such_places_per_nm2": 2.88, "r²SCAN+rVV10": {"site_without_the_guest": {"neighbours": "1 S at a mean 2.30 Å and 9 Cu at a mean 2.55 Å", "Voronoi_volume_A3": 12.4}, "guest_to_neighbours_A": {"S": [2.21], "Cu": [2.53, 2.56, 2.56, 2.57, 2.57, 2.58, 2.59, 2.6, 2.61]}, "guest_Voronoi_volume_A3": 12.4, "largest_move_of_the_host_A": 0.1, "guest_Bader_charge_e": -0.14, "guest_Hirshfeld_moment_muB": 0.0, "segregation_energy_eV": -0.38}}, {"form": "in place of Cu, 1.1 Å from the plane", "such_places_per_nm2": 2.88, "r²SCAN+rVV10": {"site_without_the_guest": {"neighbours": "1 S at a mean 2.38 Å and 9 Cu at a mean 2.53 Å", "Voronoi_volume_A3": 12.5}, "guest_to_neighbours_A": {"S": [2.22], "Cu": [2.5, 2.54, 2.54, 2.55, 2.59, 2.59, 2.6, 2.61, 2.62]}, "guest_Voronoi_volume_A3": 12.5, "largest_move_of_the_host_A": 0.26, "guest_Bader_charge_e": -0.13, "guest_Hirshfeld_moment_muB": 0.0, "segregation_energy_eV": -0.27}}, {"form": "in place of Cu, 0.3 Å from the plane", "such_places_per_nm2": 2.88, "r²SCAN+rVV10": {"site_without_the_guest": {"neighbours": "9 Cu at a mean 2.49 Å and 3 S at a mean 3.08 Å", "Voronoi_volume_A3": 12.6}, "guest_off_that_site_A": 1.0, "guest_to_neighbours_A": {"S": [2.27, 2.28, 2.35], "Cu": [2.61, 2.63, 2.66, 2.67, 2.71, 2.72, 3.16], "Mo": [2.89]}, "guest_Voronoi_volume_A3": 13.0, "largest_move_of_the_host_A": 0.46, "guest_Bader_charge_e": 0.09, "guest_Hirshfeld_moment_muB": 0.0, "segregation_energy_eV": -0.25}}, {"form": "in place of Cu, 3.1 Å from the plane", "such_places_per_nm2": 2.88, "r²SCAN+rVV10": {"site_without_the_guest": {"neighbours": "12 Cu at a mean 2.52 Å", "Voronoi_volume_A3": 11.4}, "guest_to_neighbours_A": {"Cu": [2.53, 2.54, 2.54, 2.54, 2.54, 2.54, 2.54, 2.55, 2.55, 2.6, 2.6, 2.61]}, "guest_Voronoi_volume_A3": 11.8, "largest_move_of_the_host_A": 0.06, "guest_Bader_charge_e": -0.23, "guest_Hirshfeld_moment_muB": 0.0, "segregation_energy_eV": 0.07}}, {"form": "in place of Cu, 3.2 Å from the plane", "such_places_per_nm2": 2.88, "r²SCAN+rVV10": {"site_without_the_guest": {"neighbours": "12 Cu at a mean 2.52 Å", "Voronoi_volume_A3": 11.3}, "guest_to_neighbours_A": {"Cu": [2.52, 2.53, 2.54, 2.54, 2.54, 2.54, 2.54, 2.55, 2.55, 2.58, 2.59, 2.6]}, "guest_Voronoi_volume_A3": 11.8, "largest_move_of_the_host_A": 0.1, "guest_Bader_charge_e": -0.22, "guest_Hirshfeld_moment_muB": 0.0, "segregation_energy_eV": 0.09}}, {"form": "in place of Cu, 3.3 Å from the plane (the tightest site)", "such_places_per_nm2": 2.88, "r²SCAN+rVV10": {"site_without_the_guest": {"neighbours": "12 Cu at a mean 2.50 Å", "Voronoi_volume_A3": 11.1}, "guest_to_neighbours_A": {"Cu": [2.5, 2.52, 2.54, 2.54, 2.54, 2.54, 2.55, 2.55, 2.55, 2.56, 2.56, 2.56]}, "guest_Voronoi_volume_A3": 11.6, "largest_move_of_the_host_A": 0.17, "guest_Bader_charge_e": -0.22, "guest_Hirshfeld_moment_muB": 0.0, "segregation_energy_eV": 0.22}}], "lowest_form": {"segregation_energy_eV": {"r²SCAN+rVV10": -0.47, "rev-vdW-DF2": -0.29, "RPBE+D4": -0.73}, "agreement": "The methods agree on the sign. In r²SCAN+rVV10, rev-vdW-DF2 and RPBE+D4 the interface binds the guest. They span 0.44 eV, or 60% of the largest."}, "cohesion": {"method": "The cell is parted between its two materials by 13 Å of vacuum, with a dipole correction, and relaxed. The change in the work of separation is the guest's energy on the faces less that in its lowest form at the interface (Rice and Wang's measure), so a positive one strengthens it and a negative one embrittles it. This is ideal brittle parting, with no plasticity, and it matters only as far as the guest gathers there. r²SCAN+rVV10 relaxed 3 of the potential's forms on the faces. The two materials stay joined at the cell's second interface.", "lab_check": "This sort missed its lab check, of the sign of a guest's effect on adhesion. With the guest in the lowest form that counted on either face, r²SCAN (in some cases r²SCAN+rVV10) had the right sign in 12 of 13 cases where it lowers a measured adhesion, and in 6 of 11 where it raises one (3 of 11 before we found values on oxides' faces unsound, and stopped counting them). With the guest kept on the wire's face those were 9 of 13 and 9 of 11. Most of the measurements are loose, and a bare face can be far more reactive than a real one.", "with_the_guest_on_the_face_of_the_wire": {"form": "in place of Cu, 2.0 Å beneath the outermost plane of the face of Cu", "r²SCAN+rVV10": {"site_without_the_guest": {"neighbours": "12 Cu at a mean 2.51 Å", "Voronoi_volume_A3": 11.2}, "guest_to_neighbours_A": {"Cu": [2.52, 2.52, 2.52, 2.54, 2.54, 2.55, 2.55, 2.55, 2.55, 2.57, 2.57, 2.58]}, "guest_Voronoi_volume_A3": 11.7, "largest_move_of_the_host_A": 0.06, "guest_Bader_charge_e": -0.21, "guest_Hirshfeld_moment_muB": 0.0, "change_in_work_function_eV": 0.01, "segregation_energy_eV": 0.12}, "rev-vdW-DF2": {"guest_Hirshfeld_moment_muB": 0.0}, "RPBE+D4": {"guest_Hirshfeld_moment_muB": 0.0}, "change_in_work_of_separation_eV_per_guest": {"r²SCAN+rVV10": 0.59, "rev-vdW-DF2": 0.42, "RPBE+D4": 0.83}, "at_this_coverage": {"r²SCAN+rVV10": {"J_m2": 0.09, "percent_of_the_clean_work": 8.7}}, "agreement": "The methods agree on the sign. In r²SCAN+rVV10, rev-vdW-DF2 and RPBE+D4 it raises the work of separation of the interface. They span 0.41 eV, or 49% of the largest."}, "with_the_guest_on_the_face_of_the_other_material": {"form": "added, 1.2 Å beyond the outermost plane of the face of MoS2", "r²SCAN+rVV10": {"guest_to_neighbours_A": {"S": [2.23, 2.23, 2.23], "Mo": [2.7]}, "largest_move_of_the_host_A": 0.14, "guest_Bader_charge_e": 0.41, "guest_Hirshfeld_moment_muB": 1.2, "change_in_work_function_eV": -0.3, "segregation_energy_eV": 2.83}, "rev-vdW-DF2": {"guest_Hirshfeld_moment_muB": 1.05}, "RPBE+D4": {"guest_Hirshfeld_moment_muB": 1.04}, "change_in_work_of_separation_eV_per_guest": {"r²SCAN+rVV10": 3.3, "rev-vdW-DF2": 3.19, "RPBE+D4": 3.08}, "at_this_coverage": {"r²SCAN+rVV10": {"J_m2": 0.51, "percent_of_the_clean_work": 48.8}}, "agreement": "The methods agree on the sign. In r²SCAN+rVV10, rev-vdW-DF2 and RPBE+D4 it raises the work of this parting, which isn't the easiest. They span 0.22 eV, or 7% of the largest."}}, "structure": {"about": "The lowest form at the interface, relaxed in r²SCAN+rVV10, in Å, from the guest outwards. The interface is normal to z.", "cell": [[-10.069, 4.36, 0.0], [1.259, -10.901, 0.0], [0.0, 0.0, 24.256]], "atoms": "Ru 0.00 0.00 0.00; S 0.23 -1.89 1.29; S -1.75 0.75 1.29; S 1.52 1.15 1.29; Cu -1.23 2.15 -0.96; Cu 2.48 -0.02 -0.96; Cu -1.26 -2.14 -0.96; Cu 1.29 2.14 -0.93; Cu 1.21 -2.19 -0.93; Cu -2.50 0.05 -0.93; Mo 0.00 0.01 2.88; Cu 1.23 0.71 -2.93; Cu -1.23 0.71 -2.93; Cu 0.00 -1.42 -2.93; S -2.98 -2.17 1.40; S 3.38 -1.49 1.40; S -0.39 3.68 1.40; Cu 0.02 2.90 -2.96; Cu 2.50 -1.47 -2.96; Cu -2.52 -1.43 -2.96; Mo -1.27 -2.90 2.94; Mo -1.88 2.56 2.94; Mo 3.16 0.35 2.94; Mo -3.15 -0.37 2.98; Mo 1.90 -2.54 2.98; Mo 1.26 2.92 2.98; Cu -0.01 4.30 -0.87; Cu 3.73 -2.14 -0.87; Cu -3.72 -2.16 -0.87; Cu 3.83 2.15 -0.91; Cu -3.78 2.24 -0.91; Cu -0.05 -4.40 -0.91; S 0.19 -1.78 4.47; S -1.64 0.73 4.47; S 1.45 1.06 4.47; Cu 2.53 2.91 -2.92; Cu 1.25 -3.65 -2.92; Cu -3.79 0.73 -2.92; Cu 3.76 0.72 -2.96; Cu -2.50 2.89 -2.97; Cu -1.25 -3.62 -2.96; S -1.03 -4.71 1.36; S -3.57 3.26 1.36; S 4.60 1.47 1.36; S 2.14 -4.37 1.45; Cu 2.47 -4.38 -0.82; Cu -2.53 4.34 -0.97; Cu 1.26 -0.73 -5.00; Cu -1.26 -0.73 -5.00; Cu 0.00 1.46 -5.00; Cu 0.01 -2.90 -4.98; Cu 2.50 1.46 -4.99; Cu -2.52 1.44 -4.99; S -2.93 -2.18 4.53; S 3.36 -1.44 4.53; S -0.43 3.64 4.53; Cu 3.76 -3.64 -2.88; Cu -1.24 5.08 -2.94; Mo 0.63 -5.43 2.99; Mo -5.02 2.18 2.99; Mo 4.40 3.27 2.99; Cu -2.53 -2.90 -4.99; Cu -1.25 3.64 -4.99; Cu 3.77 -0.74 -5.00; Cu 2.52 -2.92 -4.99; Cu 1.27 3.65 -4.99; Cu -3.79 -0.72 -4.99; Cu -5.05 2.89 -2.94; S -1.07 -4.71 4.51; S -3.54 3.29 4.51; S -4.80 0.38 4.57; S 2.08 -4.34 4.57; S 2.73 3.97 4.57; Cu 5.04 -4.31 -0.83; S 5.22 -4.02 1.45; Cu -5.05 4.38 -0.97; Cu 2.53 -5.83 -2.87; Mo -3.77 5.09 2.94; Cu -3.78 5.08 -2.98; Mo 3.78 -5.08 3.05; Cu 0.00 0.01 -7.05; Cu -3.78 3.62 -4.99; Cu 1.28 -5.09 -4.98; Cu -1.26 -2.17 -7.04; Cu 2.52 0.00 -7.04; Cu -1.25 2.19 -7.04; Cu 1.27 -2.19 -7.05; Cu -2.53 0.01 -7.05; Cu 1.27 2.20 -7.05; Cu -3.76 6.54 -0.97; Cu 3.82 -6.57 -0.83; Cu 5.03 -2.92 -4.98; S 0.00 0.01 7.69; Cu 3.78 -5.09 -4.96; S 3.98 -6.86 1.45; Cu -2.51 5.82 -4.98; Cu 5.04 -5.80 -2.88; S 1.88 -2.51 7.65; S -3.12 -0.36 7.65; Cu 0.01 -4.35 -7.04; S 1.24 2.90 7.65; Cu 3.77 2.20 -7.04; Cu -3.78 2.17 -7.04; Cu -3.79 -2.16 -7.06; Cu 3.77 -2.19 -7.06; Cu 0.02 4.37 -7.06; S -1.24 -2.90 7.68; S 3.14 0.39 7.68; S -1.90 2.54 7.68; Cu -2.51 4.37 -7.02; Cu 2.53 -4.36 -7.08; S -5.45 5.80 4.51; Cu -5.04 5.82 -4.99; Cu 0.00 -1.46 -9.08; Cu -1.27 0.75 -9.08; Cu 1.27 0.74 -9.08; Cu -5.04 7.29 -2.94; Mo 0.22 -1.80 9.24; Mo -1.68 0.73 9.24; S -5.02 2.21 7.65; Mo 1.46 1.10 9.24; S -0.65 5.46 7.65; Cu -2.53 -1.43 -9.10; Cu 2.51 -1.46 -9.10; Cu 0.02 2.92 -9.10; Cu -5.04 4.36 -7.02; Cu 5.02 -4.36 -7.08; Cu -1.26 -3.64 -9.06; Cu 3.79 0.74 -9.06; Cu -2.53 2.92 -9.06; S 3.78 -5.08 7.60; Mo -2.93 -2.18 9.22; Cu 1.26 -3.65 -9.13; Mo 3.36 -1.44 9.22; Cu -3.80 0.75 -9.13; Mo -0.42 3.65 9.22; Cu 2.54 2.93 -9.13; S -3.77 5.10 7.69; Cu 5.02 -7.25 -4.98; Cu -3.78 6.55 -7.02; Cu 3.78 -6.52 -7.08; Mo 2.11 -4.35 9.17; Mo -4.82 0.36 9.17; Mo -1.04 -4.71 9.24; Mo -3.56 3.28 9.24; Mo 4.61 1.47 9.24; Cu -1.25 5.08 -9.08; Cu 3.77 -3.63 -9.18; Cu -5.05 2.92 -9.08; S 0.00 0.01 10.85; Cu -3.77 5.10 -9.02; Cu 2.53 -5.81 -9.18; Cu -1.24 -0.69 -11.09; Cu 1.23 -0.71 -11.09; Cu 0.01 1.44 -11.09; S 1.93 -2.56 10.79; S -3.18 -0.37 10.79; S 1.26 2.96 10.79; S -1.25 -2.90 10.84; S 3.15 0.37 10.84; S -1.88 2.55 10.84; Cu -0.04 -2.92 -11.12; Cu -2.52 1.51 -11.12; Cu 2.56 1.44 -11.12; Cu -2.47 -2.89 -11.11; Cu 3.75 -0.68 -11.11; Cu -1.28 3.60 -11.11; Cu 2.45 -2.88 -11.20; Cu -3.73 -0.67 -11.20; Cu 1.28 3.58 -11.20; Cu 5.04 -5.79 -9.18; S 0.68 -5.42 10.78; S 5.03 -2.22 10.78; Mo 3.98 -6.89 9.17; S -5.65 7.62 7.65; Cu -3.80 3.68 -11.06; Cu 1.21 -5.14 -11.20; S 3.78 -5.08 10.73; S -3.77 5.10 10.84; Cu 5.01 -2.82 -11.20; Cu -5.02 7.29 -9.08; Cu -2.53 5.79 -11.06; Cu 3.78 -5.08 -11.24; Cu -4.99 5.83 -11.06; Cu 5.11 -7.27 -11.20; S 5.63 -7.59 10.78"}, "run_times": ["r²SCAN+rVV10 stresses of the perfect crystal, for its lattice, in the DFT code (1 atoms): 5 s on 16 vCPUs (AMD EPYC).", "relaxations with the learned potential PET-MAD, which propose the guest's sites, 3 runs (108 to 186 atoms): 155 to 180 s each on 16 vCPUs (AMD EPYC, Intel Xeon).", "r²SCAN+rVV10 relaxation, 4 runs (108 to 109 atoms): 95 to 545 s each on 8 vCPUs (AMD EPYC, Intel Xeon).", "r²SCAN+rVV10 single point, with a search for lower electronic states, in the DFT code, 3 runs (108 to 186 atoms): 372 to 1,392 s each on 16 vCPUs (AMD EPYC, Intel Xeon).", "rev-vdW-DF2 stresses of the perfect crystal, for its lattice, in the DFT code (1 atoms): 6 s on 16 vCPUs (AMD EPYC).", "rev-vdW-DF2 single point, with a search for lower electronic states, in the DFT code, 2 runs (108 atoms): 590 to 728 s each on 8 vCPUs (AMD EPYC, AMD EPYC 9755).", "RPBE+D4 stresses of the perfect crystal, for its lattice, in the DFT code (1 atoms): 6 s on 16 vCPUs (AMD EPYC).", "RPBE+D4 single point, with a search for lower electronic states, in the DFT code, 2 runs (108 atoms): 746 to 1,121 s each on 8 vCPUs (AMD EPYC 9755, Intel Xeon).", "r²SCAN+rVV10 relaxation, 10 runs (186 atoms): 282 to 1,558 s each on 16 vCPUs (AMD EPYC, AMD EPYC 9755, Intel Xeon).", "r²SCAN+rVV10 relaxation, 6 runs (186 to 187 atoms): 13 to 34 s each on one H100.", "r²SCAN+rVV10 single point, with a search for lower electronic states, in the DFT code, 10 runs (186 to 187 atoms): 44 to 106 s each on one H100.", "rev-vdW-DF2 single point, with a search for lower electronic states, in the DFT code, 6 runs (186 to 187 atoms): 31 to 44 s each on one H100.", "RPBE+D4 single point, with a search for lower electronic states, in the DFT code, 6 runs (186 to 187 atoms): 29 to 48 s each on one H100.", "r²SCAN+rVV10 single point, with a search for lower electronic states, in the DFT code (186 atoms): 1,332 s on 32 vCPUs (Intel Xeon)."]}